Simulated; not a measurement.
{"formula": "SrCoPuO5", "space_group": "C2/c", "property": "magnetic ground state among collinear orders", "method": {"name": "r²SCAN+U (U = 2.3 eV on Co)", "program": "dft", "known_error": "On oxides and halides with a U in our tests, it told rightly whether a magnet has a net moment or is an antiferromagnet in 158 of 184, missed measured ordered moments by 0.3 μB on average, and gave an order to 10 of 11 that really have none."}, "notes": ["The moments are spins alone, and a site's is that within a sphere whose radius is about 0.4 of its atom's shortest bond.", "A label such as O1 counts that element's sites, in the structure's order.", "The values with spin–orbit coupling rest on a further run, with no atom moved and the spins started along c. All the others leave it out. A small change in an actinide's spin doesn't show that the coupling matters little.", "A partly filled 5f shell has several states in r²SCAN, and a calculation can end in one that is up to 0.1 eV per atom above the lowest, with another gap and another ranking of the magnetic orders.", "The moments on plutonium are the spins alone, without the orbital moment, which opposes the spin and is usually as large or larger. The real moments on plutonium, and their order, may be quite different, or they may vanish.", "r²SCAN puts the filled 5f levels of plutonium too high and the empty ones too low, so the real gap may be much wider than r²SCAN's, as it was by 1.5 to 2 eV in our tests of three dioxides."], "caution": "Some of these results are doubtful; see the notes after them.", "values": {"magnetic_order": "ferromagnetic", "kind_of_order_is_decided_in_this_method": true, "net_moment_μB_per_formula_unit": 5.0, "magnetisation_T": 0.48, "site_moments_μB": {"Co": 2.42, "Pu": 2.13, "O1": -0.05, "O2": -0.04, "O3": -0.07}, "with_spin_orbit": {"sizes_of_spin_moments_μB": {"Co": 2.42, "Pu": 1.93}, "net_spin_moment_μB_per_formula_unit": 4.87}, "without_it_on_the_same_k_points": {"sizes_of_spin_moments_μB": {"Co": 2.42, "Pu": 2.13}, "net_spin_moment_μB_per_formula_unit": 5.0}, "list_of_orders": [{"order": "parallel spins", "energy_meV_per_magnetic_atom": 0}, {"order": "spins opposed in all of the Co–Pu pairs at 3.59 Å, none at 3.71 Å, none of the Pu–Pu pairs at 3.97 Å and all of the Co–Co pairs at 4.22 Å", "energy_meV_per_magnetic_atom": 3.8}, {"order": "spins opposed in half of the Co–Pu pairs at 3.59 Å, none at 3.71 Å, all of the Pu–Pu pairs at 3.97 Å and half of the Co–Co pairs at 4.22 Å", "energy_meV_per_magnetic_atom": 11.2}, {"order": "Co opposed to Pu (spins opposed in all of the Co–Pu pairs at 3.59 Å, all at 3.71 Å, none of the Pu–Pu pairs at 3.97 Å and none of the Co–Co pairs at 4.22 Å)", "energy_meV_per_magnetic_atom": 37}]}, "structure": {"cell": {"a": 7.042, "b": 9.592, "c": 7.931, "beta": 114.82}, "sites": [["Sr", "4e", 0, 0.3281, 0.25], ["Co", "4e", 0, 0.6884, 0.25], ["Pu", "4a", 0, 0, 0], ["O", "4e", 0, 0.0731, 0.25], ["O", "8f", 0.0991, 0.2007, 0.5991], ["O", "8f", 0.1975, 0.4498, 0.9091]], "relaxed_in": "r²SCAN+U (U = 2.3 eV on Co)", "starting_structure": "a calculated one from the Alexandria database"}, "ground_state": {"method": "r²SCAN+U", "program": "dft", "energy_above_hull_meV_per_atom": 111}, "notes_on_the_results": {"notes": ["By their coarse meshes of k-points, the list's energies can be several meV off.", "The pairs that O bridges at over 140° are Pu–O–Pu at 3.97 Å (141°).", "This is the lowest state found from 13 collinear starts. The list's distances and energies, per Co or Pu atom, are from rougher runs with fewer k-points, on the structure relaxed from parallel spins. With the two compared states relaxed and with the full k-points, the best other state lies 2.1 meV per Co or Pu atom higher. The list leaves out further states, from +12.5 up.", "The electrons with a U may settle in several states, and this is the lowest that a search found in this cell."]}}